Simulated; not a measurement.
{"formula": "Cs2SnTe4", "space_group": "Pnma", "property": "refractive index and optical absorption", "method": {"name": "r²SCAN+rVV10 by independent particles, moved to HSE06's gap, without excitons, local fields, phonons or spin–orbit coupling", "program": "dft", "known_error": "In our tests on 54 crystals with direct gaps over 1.2 eV, it missed the refractive index measured below the gap by 3% on average, while Abbe numbers were about a quarter too high, and absorption near the edge was often only half the measured."}, "notes": ["Local fields, which are strong in a molecule or a molecular ion, would lower the index most along its bonds, and can halve the birefringence. If p, d or f levels of Te form a band edge, spin–orbit coupling mixes them, which can brighten a weak or forbidden transition, though not one that parity forbids, and can shrink the spread between polarisations.", "The onsets share the error of HSE06's gap. In our tests on 150 semiconductors to which it gave 1 to 4 eV, HSE06 missed the measured gap by 0.3 eV on average, and was up to about 1 eV too narrow in ionic ones.", "The remaining notes are on the crystal's structure and ground state.", "Without spin–orbit coupling, a narrow gap in r²SCAN+rVV10 of a compound of Sb, Te, Hg or Tl can be too wide as well as too narrow."], "caution": "Some of these results are doubtful; see the notes after them.", "structure": {"cell": {"a": 12.581, "b": 11.889, "c": 7.771}, "sites": [["Cs", "8d", 0.1434, 0.055, 0.1028], ["Sn", "4c", 0.4372, 0.25, 0.9989], ["Te", "4c", 0.2747, 0.25, 0.7596], ["Te", "4c", 0.3777, 0.25, 0.3372], ["Te", "8d", 0.0732, 0.0695, 0.5897]], "relaxed_in": "r²SCAN+rVV10", "starting_structure": "a calculated one from the Materials Project"}, "values": {"refractive_index_at_long_wavelengths": 2.98, "electronic_permittivity": 8.87, "refractive_index_at_589_nm": 3.77, "refractive_index_at_589_nm_by_polarisation": {"along a": 4.35, "along b": 3.25, "along c": 3.66}, "birefringence_at_long_wavelengths": 0.389, "birefringence_at_589_nm": 1.102, "abbe_number": null, "onset_of_direct_absorption_at_1_per_μm_eV": 1.26, "onset_above_band_gap_eV": 0.06, "onset_of_direct_absorption_at_10_per_μm_eV": 1.69, "direct_absorption_at_589_nm_per_μm": 28, "efficiency_of_an_ideal_solar_cell_0.5_μm_thick_by_direct_absorption_percent": 30.8}, "ground_state": {"method": "r²SCAN+rVV10", "program": "dft", "energy_above_hull_meV_per_atom": 0, "magnetic_order": "none"}, "notes_on_the_results": {"notes": ["Every transition is moved up by 0.34 eV, which makes the least direct gap 1.25 eV, as in HSE06. The band gap in HSE06 is 1.20 eV, and without phonons nothing is absorbed between the two.", "The transition across r²SCAN+rVV10's least direct gap, at Γ, is weak: its Kane energy 2|p|²/m is 0.73 eV, as a mean over polarisations (0.00 along a, 0.00 along b and 2.2 along c). The first transition at that point whose mean Kane energy is 1 eV or more lies 0.95 eV higher.", "Some polarisation reaches 1 per μm at 1.25 eV, and at 1.45 eV all of them do, a spread of 0.20 eV. By axis, it is first reached at 1.39 eV along a, 1.45 eV along b and 1.25 eV along c.", "Up to 8 eV, the mean ε₂, smoothed by 0.1 eV, has peaks of 10 at 2.2 eV and 6.8 at 4.4 eV.", "Light of 589 nm lies above the direct gap, so the index there is the real part of a complex one, which we haven't tested and which can change fast with the wavelength. The mean index doesn't rise from 656 nm to 486, where it is 3.70 and 2.96, so it has no Abbe number.", "Sunlight (AM1.5G) offers 39.9 mA/cm² above the band gap of 1.20 eV, of which a film 500 nm thick on a mirror, with no reflection at its front, absorbs 36.9 by direct transitions. With only the radiative loss of a perfect absorber with that gap, a film's efficiency would be 30.8%.", "Spin–orbit coupling, which is left out, narrows the least direct gap by 0.07 eV, and may move the onsets by as much."]}, "run_times": {"this_property": ["HSE06 single point with band energies (28 atoms, 4 k-points, bands at 7 k-points): 52 s on 32 vCPUs (AMD EPYC).", "r²SCAN+rVV10 single point with independent-particle optics (28 atoms, 45 k-points, 384 bands, k·p interpolation between the k-points): 85 s on 16 vCPUs (AMD EPYC).", "r²SCAN+rVV10 single point with independent-particle optics (28 atoms, 45 k-points, 1 k-point for the optics, 50 empty bands): 65 s on 16 vCPUs (AMD EPYC).", "Together these used 68 vCPU-minutes."]}}